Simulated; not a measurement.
{"formula": "LaAg(SeO4)2", "space_group": "P-3m1", "property": "electric field gradients and quadrupole couplings", "method": {"name": "r²SCAN", "program": "dft", "known_error": "In our tests on 74 crystals, 83 quadrupole couplings of various elements lay typically 10% from the measured ones, and within 25% four times in five, though small ones can be far off."}, "notes": ["The gradients are for atoms at rest. Vzz is the tensor's principal value of largest size. A coupling is the size of eQVzz/h, for the isotope's tabulated quadrupole moment Q (Stone, IAEA, INDC(NDS)-0833, 2021). A site's number counts its element's sites in the structure's order.", "The remaining notes are on the crystal's structure and ground state.", "r²SCAN puts Cu's and Ag's filled d levels too high, so such a compound's gap is typically 0.8 to 1.5 eV too narrow, and can close."], "caution": "The crystal's structure or ground state is in some doubt; see the notes after the results.", "values": {"sites": {"Ag": {"Vzz_1e21_V_per_m2": -1.19, "asymmetry": 0.0}, "La": {"Vzz_1e21_V_per_m2": -8.92, "asymmetry": 0.0, "Vzz_axis": "along c", "isotope": "139La", "quadrupole_coupling_size_MHz": 44.4, "highest_NQR_line_MHz": 9.52}, "Se": {"Vzz_1e21_V_per_m2": -7.69, "asymmetry": 0.0}, "O1": {"Vzz_1e21_V_per_m2": 18.5, "asymmetry": 0.0, "isotope": "17O", "quadrupole_coupling_size_MHz": 11.4, "highest_NQR_line_MHz": 3.43}, "O2": {"Vzz_1e21_V_per_m2": 16.6, "asymmetry": 0.16, "isotope": "17O", "quadrupole_coupling_size_MHz": 10.3, "highest_NQR_line_MHz": 3.06}}}, "structure": {"cell": {"a": 5.761, "c": 6.978}, "sites": [["Ag", "1a", 0, 0, 0], ["La", "1b", 0, 0, 0.5], ["Se", "2d", "1/3", "2/3", 0.1852], ["O", "2d", "1/3", "2/3", 0.9552], ["O", "6i", 0.1791, 0.8209, 0.2741]], "relaxed_in": "r²SCAN", "starting_structure": "a calculated one from the Alexandria database"}, "ground_state": {"method": "r²SCAN", "program": "dft", "energy_above_hull_meV_per_atom": 71, "magnetic_order": "none"}, "notes_on_the_results": {"notes": ["The remaining notes are on the crystal's structure and ground state.", "The crystal lies 71 meV per atom above another structure of this formula, one built by analogy with a form of NaPrSe₂O₈, in space group P-1."]}, "run_times": {"this_property": ["r²SCAN single point with electric field gradients (12 atoms, 243 k-points): 11 s on 4 vCPUs (AMD EPYC)."]}}